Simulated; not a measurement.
{"material": "amorphous Ga₅₈Sn₄₂ oxide", "family": "amorphous oxide semiconductors", "design": {"base": "Ga", "second": "Sn", "second_percent": 42, "third": null, "third_percent": 0, "fourth": null, "fourth_percent": 0}, "nominal_atomic_percent": {"Ga": 21.4, "O": 63.1, "Sn": 15.5}, "method": "One cell of this glass, which learned potentials quenched from the melt and DFT then relaxed. One cell's values scatter about the glass's. Springs kept the hot anions from pairing. So fast a quench leaves more disorder than a real glass has, and the composition may really crystallise or unmix. VASP then calculated the cells in r²SCAN+rVV10 at one k-point, without spin. A cell counts as relaxed if no force is over 0.15 eV/Å. A learned potential proposes how the ions follow a strain or a field, and directions in which it slides are pinned. That can leave one cell's modulus a fifth too high. The moduli are Voigt's averages, an upper bound. Neighbours are counted within 1.32 times the cation's usual distance to its three nearest anions, and their means are over the cations. The mean bond length averages each kind of bond's median. The formation energy is from the elements' crystals and molecules, whose runs had their own cutoff and k-meshes, with no correction. The electrons' responses are plain r²SCAN's. ε∞ is from our DFT code, by perturbation theory on a 3×3×3 mesh, with the cells as VASP had relaxed them. The ions' part of κ is VASP's, with Born charges from a finite field at one k-point. The spectrum is VASP's, of independent electrons on a 3×3×3 mesh, with the empty bands raised by HSE06's shift. Tauc's line is fitted where α is 30,000 to 200,000 per cm, and no gap is given where it ends well below the cells' lowest transitions. The index is at 633 nm, from our DFT code's ε∞, with that spectrum's dispersion.", "check_against_measurements": {"summary": "Against measurements on dense films and bulk glasses of oxides and oxynitrides, this method's mean error, and its root-mean-square error in a change, were: density 1% low and 5% (45 cases); Young's modulus 18% low and 21% (29 cases); index 1% high and 3% (34 cases); dielectric constant κ 3% low and 37% (76 cases); Tauc gap 13% low and 23% (31 cases, and 1 with no value). Over amorphous materials of all sorts, they were 1% high and 2% for 50 bond lengths, and 1% high and 13% for 53 coordination numbers. No formation energy or thermal conductivity was compared. Those cases had ε∞ from VASP's finite field at one k-point, so the index and κ with our DFT code's ε∞ haven't been compared with measurements.", "properties": {"density": {"bar": "met", "least_change_taken_as_resolved": "12%"}, "Young's modulus": {"bar": "missed, with an error in a change of 21% (23% among films), against a bar of 11% and 64% for predicting no change", "least_change_taken_as_resolved": "26%"}, "refractive index": {"bar": "missed, with an error in a change of 4.1% among films, against a bar of 3.5% and 19% for predicting no change", "least_change_taken_as_resolved": "7%"}, "dielectric constant κ": {"bar": "missed, with an error in a change of 37% (45% among films), against a bar of 15% and 90% for predicting no change", "least_change_taken_as_resolved": "57%"}, "mean bond length": {"bar": "missed, with an error in a change of 2.7% among films, against a bar of 2% and 22% for predicting no change", "least_change_taken_as_resolved": "4%"}, "mean coordination number": {"bar": "missed, with an error in a change of 13% (15% among films), against a bar of 10% and 69% for predicting no change", "least_change_taken_as_resolved": "17%"}}}, "atoms_in_the_cell": {"Ga": 22, "O": 65, "Sn": 16}, "density_g_per_cm3": 5.601, "youngs_modulus_gpa": 114.909, "mean_coordination": 4.974, "mean_bond_length_angstrom": 1.973, "formation_energy_ev_per_atom": -1.856, "static_dielectric_constant": 10.891, "refractive_index": 1.983, "bulk_modulus_gpa": 93.469, "shear_modulus_gpa": 44.363, "electronic_dielectric_constant": 3.775, "hse06_gap_between_levels_at_gamma_ev": 2.574, "failures": [], "structure_from_the_learned_potential": {"cubic_cell_side_angstrom": 11.019, "positions_angstrom": {"Ga": [[2.273, 6.337, 5.368], [0.271, 3.7, 8.675], [3.661, 10.763, 0.136], [6.463, 6.269, 9.652], [8.45, 6.236, 4.543], [8.86, 0.313, 8.563], [0.527, 3.431, 0.997], [5.566, 1.896, 1.178], [8.59, 10.916, 5.797], [9.32, 5.553, 10.179], [8.242, 9.062, 3.076], [9.923, 6.909, 1.769], [7.6, 1.115, 3.383], [6.187, 4.809, 6.476], [8.874, 3.784, 2.809], [1.773, 6.347, 2.15], [4.803, 7.171, 7.29], [2.418, 9.498, 2.459], [10.99, 0.609, 1.949], [0.908, 6.526, 9.895], [3.342, 10.191, 5.341], [5.468, 9.858, 1.998]], "O": [[4.874, 9.341, 0.198], [4.656, 3.34, 1.702], [3.646, 10.77, 1.959], [9.975, 8.406, 2.969], [0.857, 2.087, 2.48], [6.208, 0.53, 2.186], [8.662, 6.762, 0.433], [6.989, 3.264, 7.356], [4.797, 8.937, 3.43], [7.666, 4.864, 9.798], [1.276, 7.105, 3.831], [7.92, 10.4, 7.367], [3.047, 6.574, 7.053], [7.862, 4.815, 5.54], [0.939, 7.785, 6.482], [4.536, 1.254, 10.698], [3.756, 6.181, 4.342], [0.832, 4.622, 2.447], [9.639, 3.17, 1.241], [9.907, 3.277, 4.377], [2.683, 6.068, 10.389], [1.006, 4.977, 5.564], [1.51, 8.4, 9.53], [10.758, 4.327, 10.358], [8.162, 10.795, 10.291], [10.793, 1.003, 0.069], [10.44, 10.293, 5.518], [2.138, 10.43, 6.946], [4.2, 0.668, 4.929], [7.338, 2.853, 2.835], [3.933, 1.956, 7.673], [3.34, 5.404, 1.935], [3.995, 8.763, 6.257], [5.216, 6.204, 0.003], [5.965, 6.698, 5.943], [6.988, 2.408, 0.152], [0.443, 6.612, 0.807], [0.971, 10.166, 1.468], [7.487, 7.697, 4.045], [7.088, 7.931, 9.409], [2.736, 7.966, 1.469], [7.846, 1.56, 5.206], [1.166, 5.309, 8.347], [9.775, 7.031, 5.58], [1.183, 2.143, 8.445], [1.445, 1.96, 5.635], [2.925, 3.337, 4.098], [7.81, 10.398, 4.17], [10.092, 8.943, 0.011], [5.006, 3.792, 5.415], [5.64, 5.672, 8.12], [8.644, 2.087, 9.288], [4.78, 3.568, 9.716], [9.199, 5.617, 2.96], [9.114, 0.579, 2.14], [6.074, 5.584, 3.183], [9.741, 1.434, 6.898], [10.163, 6.697, 8.955], [4.162, 8.189, 8.823], [1.89, 9.677, 4.21], [7.229, 9.047, 1.545], [9.936, 4.186, 7.414], [2.312, 0.053, 9.968], [2.236, 3.249, 10.906], [10.689, 10.682, 8.567]], "Sn": [[4.475, 4.452, 3.428], [2.459, 8.524, 7.686], [0.899, 3.407, 4.131], [0.125, 8.55, 4.728], [3.579, 2.313, 5.766], [5.497, 7.25, 4.093], [8.759, 3.066, 6.139], [8.81, 1.509, 0.279], [10.809, 6.03, 7.017], [6.789, 3.111, 9.305], [3.859, 4.564, 0.206], [8.159, 8.803, 10.761], [3.052, 2.052, 9.417], [0.474, 10.156, 10.363], [0.554, 0.648, 6.951], [3.832, 7.675, 10.772]]}}, "structure_relaxed_by_dft": {"cubic_cell_side_angstrom": 10.987, "positions_angstrom": {"Ga": [[2.27, 6.305, 5.37], [0.261, 3.677, 8.643], [3.665, 10.703, 0.106], [6.451, 6.237, 9.638], [8.407, 6.23, 4.521], [8.841, 0.325, 8.533], [0.532, 3.406, 0.989], [5.533, 1.878, 1.169], [8.543, 10.871, 5.782], [9.292, 5.522, 10.16], [8.228, 9.061, 3.048], [9.886, 6.917, 1.746], [7.567, 1.127, 3.384], [6.17, 4.794, 6.465], [8.833, 3.79, 2.797], [1.759, 6.326, 2.149], [4.81, 7.167, 7.292], [2.429, 9.476, 2.456], [10.96, 0.588, 1.953], [0.899, 6.497, 9.861], [3.375, 10.152, 5.303], [5.451, 9.829, 2.001]], "O": [[4.884, 9.29, 0.203], [4.636, 3.324, 1.704], [3.643, 10.764, 1.937], [9.96, 8.402, 2.961], [0.86, 2.072, 2.481], [6.2, 0.526, 2.179], [8.605, 6.744, 0.422], [6.971, 3.24, 7.336], [4.749, 8.935, 3.448], [7.646, 4.824, 9.763], [1.286, 7.095, 3.828], [7.878, 10.36, 7.36], [3.046, 6.563, 7.055], [7.842, 4.802, 5.522], [0.93, 7.778, 6.481], [4.542, 1.229, 10.634], [3.763, 6.162, 4.348], [0.817, 4.609, 2.438], [9.6, 3.16, 1.23], [9.873, 3.256, 4.359], [2.677, 6.03, 10.353], [0.984, 4.959, 5.546], [1.5, 8.37, 9.508], [10.748, 4.322, 10.335], [8.124, 10.77, 10.26], [10.766, 0.996, 0.07], [10.407, 10.279, 5.487], [2.149, 10.398, 6.917], [4.228, 0.673, 4.89], [7.282, 2.873, 2.844], [3.924, 1.96, 7.635], [3.335, 5.391, 1.941], [4.023, 8.736, 6.242], [5.206, 6.175, 0.024], [5.978, 6.688, 5.944], [6.966, 2.401, 0.158], [0.439, 6.598, 0.791], [0.973, 10.112, 1.454], [7.459, 7.705, 4.032], [7.045, 7.909, 9.343], [2.737, 7.942, 1.462], [7.801, 1.561, 5.206], [1.16, 5.295, 8.309], [9.743, 7.027, 5.554], [1.186, 2.124, 8.416], [1.449, 1.94, 5.61], [2.918, 3.345, 4.085], [7.754, 10.369, 4.162], [10.038, 8.915, 0.02], [5.009, 3.768, 5.392], [5.609, 5.636, 8.11], [8.646, 2.098, 9.267], [4.756, 3.555, 9.686], [9.174, 5.619, 2.94], [9.077, 0.563, 2.145], [6.076, 5.593, 3.174], [9.717, 1.439, 6.893], [10.11, 6.683, 8.922], [4.151, 8.192, 8.817], [1.885, 9.666, 4.204], [7.2, 9.017, 1.528], [9.895, 4.18, 7.392], [2.308, 0.035, 9.916], [2.231, 3.22, 10.878], [10.663, 10.632, 8.538]], "Sn": [[4.488, 4.444, 3.419], [2.459, 8.509, 7.667], [0.894, 3.393, 4.118], [0.126, 8.532, 4.722], [3.577, 2.301, 5.73], [5.478, 7.25, 4.107], [8.732, 3.059, 6.12], [8.781, 1.499, 0.285], [10.757, 6.024, 6.997], [6.763, 3.082, 9.277], [3.84, 4.542, 0.212], [8.109, 8.781, 10.702], [3.049, 2.036, 9.383], [0.471, 10.11, 10.335], [0.558, 0.638, 6.924], [3.822, 7.636, 10.745]]}}, "run_times": ["r²SCAN response to a field in our DFT code, 4 runs (103 atoms): 26 to 30 s each on one H100."]}